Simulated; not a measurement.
{"formula": "Mg2MoNi9", "space_group": "R3m", "property": "electric field gradients and quadrupole couplings", "method": {"name": "r²SCAN", "program": "our DFT code", "known_error": "In our tests on 74 crystals, none a known magnet or with a U, 83 quadrupole couplings lay typically 10% from the measured ones, but small ones can be far off, and in four salts with nearly degenerate d orbitals Fe's Mössbauer splittings were mostly 1.6 to 3 times too large."}, "notes": ["The gradients are for atoms at rest. Vzz is the tensor's principal value of largest size. A coupling is the size of eQVzz/h, for the isotope's tabulated quadrupole moment Q (Stone, IAEA, INDC(NDS)-0833, 2021). A site's number counts its element's sites in the structure's order.", "The gradients are those of the magnetic state, whose order, uneven filling of the orbitals or slight distortion can give a site a gradient or an asymmetry that the structure's symmetry forbids. Where it makes a site's atoms differ, the largest is given. An NQR line leaves out the hyperfine field of that order, which would split it."], "caution": "Some of these results are doubtful; see the notes after them.", "structure": {"cell": {"a": 5.098, "c": 18.604}, "sites": [["Mg", "3a", 0, 0, 0], ["Mg", "3a", 0, 0, 0.2209], ["Mo", "3a", 0, 0, 0.4401], ["Ni", "9b", 0.1578, 0.8422, 0.7767], ["Ni", "9b", 0.1637, 0.8363, 0.5519], ["Ni", "9b", 0.1734, 0.8266, 0.3325]], "relaxed_in": "r²SCAN", "starting_structure": "a calculated one, made by putting other elements into a structure from the Materials Project or the Crystallography Open Database and relaxing it with the learned potential PET-OMat"}, "values": {"sites": {"Mg1": {"Vzz_1e21_V_per_m2": 0.08, "asymmetry": 0.0, "Vzz_axis": "along c", "isotope": "25Mg", "quadrupole_coupling_size_MHz": 0.408, "highest_NQR_line_MHz": 0.122}, "Mg2": {"Vzz_1e21_V_per_m2": 0.05, "asymmetry": 0.0, "Vzz_axis": "along c", "isotope": "25Mg", "quadrupole_coupling_size_MHz": 0.224, "highest_NQR_line_MHz": 0.067}, "Mo": {"Vzz_1e21_V_per_m2": -3.2, "asymmetry": 0.0, "isotope": "95Mo", "quadrupole_coupling_size_MHz": 1.7, "highest_NQR_line_MHz": 0.51}, "Ni1": {"Vzz_1e21_V_per_m2": -2.46, "asymmetry": 0.7, "isotope": "61Ni", "quadrupole_coupling_size_MHz": 9.64, "highest_NQR_line_MHz": 5.2}, "Ni2": {"Vzz_1e21_V_per_m2": 1.53, "asymmetry": 0.39, "isotope": "61Ni", "quadrupole_coupling_size_MHz": 5.98, "highest_NQR_line_MHz": 3.07}, "Ni3": {"Vzz_1e21_V_per_m2": 2.0, "asymmetry": 0.16, "isotope": "61Ni", "quadrupole_coupling_size_MHz": 7.84, "highest_NQR_line_MHz": 3.94}}}, "ground_state": {"method": "r²SCAN", "program": "our DFT code", "energy_above_hull_meV_per_atom": 51, "magnetic_order": "ferrimagnetic"}, "notes_on_the_results": {"notes": ["The gradient at Ni1, Ni2 and Ni3 is less sure than the known error says. In our repeats of gradients over 0.3 × 10²¹ V/m² that passed our other checks, our DFT code's and VASP's sizes differed by over a quarter at 17 of 48 sites of Ni and 12 of 44 of Ir, against 4% of all others.", "At Mo, Ni1, Ni2 and Ni3, a coarser mesh of k-points may change the gradient by up to a quarter, or by 0.04 × 10²¹ V/m² where it is small.", "The remaining notes are on the crystal's structure and ground state.", "DFT often gives a metal weak moments that the real one lacks, so this one's may not be real."]}, "run_times": {"this_property": ["Our DFT code, r²SCAN single point with electric field gradients, 2 runs (12 atoms, spin-polarised): 80 s (700 k-points) and 88 s (1,600 k-points) on 16 vCPUs."]}}